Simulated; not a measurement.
{"formula": "CsTeSe3", "space_group": "P2_1/c", "property": "point defect", "of": {"defect": "F on Se's site", "site": ["Se", "4e", 0.1151, 0.5975, 0.4678]}, "method": {"name": "HSE06 supercell at one k-point, with the atoms held where r²SCAN+rVV10 left them after a search in PBEsol, and corrected for its size", "program": "VASP 6.6.1, with our DFT code for the band gap and the permittivities, and pydefect 0.10.1 for the correction", "known_error": "Twenty donors' levels were 0.13 eV from measured ones on average, but the eight deeper than 0.1 eV were 0.3 off and the worst 1.2; it binds localised holes less deeply than our study in r²SCAN, by up to 2 eV in the widest gaps."}, "notes": ["Charges from +1 to −1 were calculated, in a supercell of 60 atoms whose images lie 10.1 Å apart. There, at one mean-value k-point, away from Γ, VASP relaxed 14 defect structures with PBEsol, and then, with r²SCAN+rVV10, the best at each charge that the defect held. A relaxation stops, often at its first step in the second functional, once it is predicted to gain under 4 meV more in the first or 8 meV in the second, and that gain is counted. One that runs out of steps may have up to 50 meV left. The size correction (after Kumagai and Oba) uses a static permittivity of 8 to 23 by axis. Of three sites it is on the one that is lowest at a charge of +1, by 0.22 and 0.58 eV in PBEsol. Its other charges were started only there, and on another site its levels may differ.", "Only the nearest neighbours are listed, so longer bonds may be left out.", "The remaining notes are on the crystal's structure and ground state.", "Without spin–orbit coupling, a narrow gap in r²SCAN+rVV10 of a compound of Sb, Te, Hg or Tl can be too wide as well as too narrow."], "caution": "Some of these results are doubtful; see the notes after them.", "values": {"host_band_gap_eV": 1.3, "stable_charges": [1, 0, -1], "further_charges_may_be_stable": true, "transition_levels": [{"charges": "+1/0", "above_valence_band_eV": 0.3, "below_conduction_band_eV": 1.0}, {"charges": "0/-1", "above_valence_band_eV": 0.44, "below_conduction_band_eV": 0.86}]}, "structure": {"cell": {"a": 7.44, "b": 6.756, "c": 13.426, "beta": 95.66}, "sites": [["Cs", "4e", 0.1384, 0.1104, 0.3568], ["Te", "4e", 0.3762, 0.5663, 0.6246], ["Se", "4e", 0.1151, 0.5975, 0.4678], ["Se", "4e", 0.3469, 0.0059, 0.7095], ["Se", "4e", 0.4528, 0.1982, 0.5798]], "relaxed_in": "r²SCAN+rVV10", "starting_structure": "a calculated one from the Materials Project"}, "ground_state": {"method": "r²SCAN+rVV10", "program": "our DFT code", "energy_above_hull_meV_per_atom": 0, "magnetic_order": "none"}, "notes_on_the_results": {"notes": ["VASP then ran HSE06 on four of the defect's structures and on the perfect cell, with the atoms held. Those are the states that were stable in r²SCAN or might become so, and the hybrid hasn't tested any other charge. The valence-band top is the perfect cell's highest level, moved by r²SCAN's step from its k-point to the true top, and the gap of 1.3 eV is HSE06's by our DFT code. These values leave out spin–orbit coupling, which narrows the ground state's gap by 0.02 eV.", "As the Fermi level rises through the gap, the defect's charge goes from +1 to 0, then −1. (+1/0) lies 0.30 eV above the valence-band top and 1.00 eV below the conduction-band bottom. (0/−1) lies 0.44 eV above the valence-band top and 0.86 eV below the conduction-band bottom.", "Counting from the valence-band top, the study from r²SCAN+rVV10's energies, in the same gap, has (0/−1) at 0.56 eV. That study's energy at a charge of 0 isn't plain r²SCAN's, whose self-interaction tends to spread a carrier. The trapped hole's energy is taken from its orbital, as calculated in the same structure without that carrier.", "At a charge of +1, it has 1 Te at 2.25 Å, where Se had 1 Se at 2.39 Å and 1 Te at 2.73 Å (of which 1 Se is now 3.10 Å away), and lies 0.8 Å off the site, and one Se atom has moved 1.1 Å away from the defect's site. At a charge of 0, with one unpaired electron and 53% of the atoms' spin on one Se, it has 1 Te at 2.25 Å, where Se had 1 Se at 2.39 Å and 1 Te at 2.73 Å (of which 1 Se is now 3.39 Å away), and lies 1.2 Å off the site. At a charge of −1, it has 1 Te at 2.25 Å, where Se had 1 Se at 2.39 Å and 1 Te at 2.73 Å (of which 1 Se is now 3.59 Å away), and lies 1.1 Å off the site.", "With self-interaction taken out, the study in r²SCAN traps a hole 0.56 eV from the valence-band top, at a charge of 0. Methods can differ by half an eV or more on such a carrier, even on one structure.", "No starting structure put a second hole into the first one's distortion, so a state with two may lie lower than any here, which would deepen its level or add one.", "The charge 0 is stable by only 0.07 eV, which is within this method's error, so it may not be stable at all."]}, "run_times": {"this_property": ["Our DFT code, r²SCAN single point (20 atoms, 18 k-points): 13 s on 4 vCPUs (Intel Xeon 6975P-C).", "Our DFT code, r²SCAN single point (20 atoms, 60 k-points): 12 s on 16 vCPUs (AMD EPYC).", "Our DFT code, r²SCAN single point with band energies, 4 runs (20 atoms): from 16 s (18 k-points, bands at 10 k-points) to 97 s (18 k-points, bands at 26 k-points) on 4 vCPUs, summing to 4.0 min.", "Our DFT code, HSE06 single point with band energies (20 atoms, 24 k-points, bands at 3 k-points): 6.1 min on 32 vCPUs (Intel Xeon).", "Our DFT code, r²SCAN DFPT Γ-point phonons, permittivity and Born charges with their ground state (20 atoms, 36 k-points, further k-points of its own for the field's response): 4.0 min on 16 vCPUs (AMD EPYC).", "pydefect, finite-size charge corrections, 35 runs: 2 to 6 s each on 4 vCPUs (AMD EPYC), summing to 1.9 min.", "Its runs, timed or not, include those on the perfect crystal, and the semilocal search for the defect's structures."]}}